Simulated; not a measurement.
{"formula": "Ti4FeCo", "space_group": "P4/mmm", "property": "magnetic ground state among collinear orders", "method": {"name": "r²SCAN", "program": "dft", "known_error": "On metals of V to Ni other than oxides and halides in our tests, it told rightly whether a magnet has a net moment or is an antiferromagnet in 82 of 96, made strong magnets' net moments 14% too large on average, and gave moments to 13 of 22 that have no magnetic order. Its competing phases and elements may have used any of our builds. Put on one zero, their energies agreed within 0.13 meV per atom in nine of ten, but about one magnetic run in fifty ended in another state."}, "notes": ["The moments are spins alone, and a site's is that within a sphere whose radius is about 0.4 of its atom's shortest bond.", "A label such as Ti1 counts that element's sites, in the structure's order.", "Moments that are too large can reverse the polarisation's sign, as they do in iron.", "r²SCAN puts the magnetic metals Cr, Fe and Co too low in energy beside many of their compounds, so one that has been made can seem unstable, most of all where that element is among its competing phases.", "In our tests r²SCAN made most magnetic metals' net moments too large, a few by over half. A weak moment can be several times too large, and even a large one may not be real."], "caution": "Some of these results are doubtful; see the notes after them.", "structure": {"cell": {"a": 2.998, "c": 9.619}, "sites": [["Ti", "2g", 0, 0, 0.3454], ["Ti", "2h", 0.5, 0.5, 0.1508], ["Fe", "1a", 0, 0, 0], ["Co", "1d", 0.5, 0.5, 0.5]], "relaxed_in": "r²SCAN", "starting_structure": "a calculated one from the Alexandria database"}, "values": {"magnetic_order": "ferromagnetic", "kind_of_order_is_decided_in_this_method": true, "net_moment_μB_per_formula_unit": 1.14, "magnetisation_T": 0.15, "site_moments_μB": {"Ti1": -0.09, "Ti2": -0.29, "Fe": 1.17, "Co": 1.26}, "spin_polarisation_at_fermi_level_percent": -3, "list_of_orders": [{"order": "parallel spins", "energy_meV_per_magnetic_atom": 0}, {"order": "spins opposed in none of the Fe–Fe pairs at 3.00 Å, none of the Co–Co pairs at 3.00 Å and half of the Co–Fe pairs at 5.26 Å", "energy_meV_per_magnetic_atom": 3.3}, {"order": "another order (no moment on Fe)", "energy_meV_per_magnetic_atom": 8.7}]}, "ground_state": {"method": "r²SCAN", "program": "dft", "energy_above_hull_meV_per_atom": 46}, "notes_on_the_results": {"notes": ["By their coarse meshes of k-points, the list's energies can be several meV off.", "The polarisation is averaged over about 0.1 eV, and is negative since it favours the minority spin.", "The opposed moments on Ti are too small to count in the order's name, and over 0.5 μB they would make it ferrimagnetic.", "This is the lowest state found from 15 collinear starts. The list's distances and energies, per Fe or Co atom, are from rougher runs with fewer k-points, on the structure relaxed from parallel spins. With the two compared states relaxed and with the full k-points, the best other state lies 4.7 meV per Fe or Co atom higher. The list leaves out further states, from +10.4 up."]}}